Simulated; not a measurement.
{"formula": "Mg14ZnCoO16", "space_group": "P4/mmm", "property": "magnetic ground state among collinear orders", "method": {"name": "r²SCAN+U (U = 2.3 eV on Co)", "program": "dft", "known_error": "On oxides and halides with a U in our tests, it told rightly whether a magnet has a net moment or is an antiferromagnet in 158 of 184, missed measured ordered moments by 0.3 μB on average, and gave an order to 10 of 11 that really have none. Its competing phases and elements may have used any of our builds. Put on one zero, their energies agreed within 0.13 meV per atom in nine of ten, but about one magnetic run in fifty ended in another state."}, "notes": ["The moments are spins alone, and a site's is that within a sphere whose radius is about 0.4 of its atom's shortest bond.", "A label such as O6 counts that element's sites, in the structure's order.", "In our tests on oxides, the gap in r²SCAN with a U missed measured ones by 0.5 eV on average, and was about as often too wide as too narrow."], "caution": "Some of these results are doubtful; see the notes after them.", "values": {"magnetic_order": "antiferromagnetic", "kind_of_order_is_decided_in_this_method": true, "net_moment_μB_per_formula_unit": 0.0, "site_moments_μB": {"Co": [2.59, -2.59], "O6": [0.04, -0.04]}, "list_of_orders": [{"order": "the ground state's order (spins opposed in all of the Co–Co pairs at 4.21 Å and half at 8.43 Å)", "energy_meV_per_magnetic_atom": -34}, {"order": "spins opposed in all of the Co–Co pairs at 4.21 Å and none at 8.43 Å", "energy_meV_per_magnetic_atom": -34}, {"order": "spins opposed in all of the Co–Co pairs at 4.21 Å and all at 8.43 Å", "energy_meV_per_magnetic_atom": -34}, {"order": "parallel spins", "energy_meV_per_magnetic_atom": 0}]}, "structure": {"cell": {"a": 8.426, "c": 4.213}, "sites": [["Mg", "2e", 0, 0.5, 0.5], ["Mg", "4k", 0.25, 0.25, 0.5], ["Mg", "4l", 0.25, 0, 0], ["Mg", "4n", 0.25, 0.5, 0], ["Zn", "1b", 0, 0, 0.5], ["Co", "1d", 0.5, 0.5, 0.5], ["O", "1a", 0, 0, 0], ["O", "1c", 0.5, 0.5, 0], ["O", "2f", 0, 0.5, 0], ["O", "4j", 0.25, 0.25, 0], ["O", "4m", 0.2528, 0, 0.5], ["O", "4o", 0.2472, 0.5, 0.5]], "relaxed_in": "r²SCAN+U (U = 2.3 eV on Co)", "starting_structure": "a calculated one from the Materials Project"}, "ground_state": {"method": "r²SCAN+U", "program": "dft", "energy_above_hull_meV_per_atom": 6}, "notes_on_the_results": {"notes": ["By their coarse meshes of k-points, the list's energies can be several meV off.", "Spins are opposed in all of the Co–Co pairs at 4.21 Å. The spins form alternating (101) layers, 3.8 Å apart. The pairs that O bridges at over 140° are Co–O–Co at 4.21 Å (180°), all opposed.", "This is the lowest state found from seven collinear starts. The list's distances and energies, per Co, are from rougher runs with fewer k-points, on the structure relaxed from parallel spins. With the two compared states relaxed and with the full k-points, this state lies 34 meV per Co below parallel spins. The list leaves out further states, from 0.0 up.", "The electrons with a U may settle in several states, and this is the lowest that a search found in this cell. The orbitals with a U have less symmetry than the starting structure, and the atoms were free to follow. A run that starts from free atoms' orbitals, with high parallel spins, ends instead in a metal. That lies 25 meV per atom above the lowest state that a search of the orbitals finds, with both on a starting guess that a learned potential had relaxed and DFT hadn't."]}}